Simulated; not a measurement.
{"formula": "Rb2PaPuSe4", "space_group": "P2/m", "property": "band gap", "method": {"name": "HSE06, without phonons or spin–orbit coupling", "program": "dft"}, "notes": ["HSE06 exaggerates a metal's splitting of the spins, and can make a half-metal of one that really has no such gap, or no moments.", "The calculation keeps the crystal's symmetry, so it could miss a gap that needs orbitals or charges to order, or atoms to pair.", "The remaining notes are on the crystal's structure and ground state.", "Few compounds of Pa have been made, so a missing competing phase is likelier than usual.", "A partly filled 5f shell has several states in r²SCAN, and a calculation can end in one that is up to 0.1 eV per atom above the lowest, with another gap and another ranking of the magnetic orders.", "The ground state's moments on protactinium and plutonium are the spins alone, without the orbital moments that spin–orbit coupling brings. The real moments on protactinium and plutonium, and their order, may be quite different, or they may vanish.", "r²SCAN puts the filled 5f levels of protactinium and plutonium too high and the empty ones too low, which can close a gap, and then makes its magnetic order unreliable.", "r²SCAN+rVV10 can give a metal moments that are too large, or that the real one lacks, and can choose the wrong order."], "caution": "Some of these results are doubtful; see the notes after them.", "structure": {"cell": {"a": 7.432, "b": 4.275, "c": 8.312, "beta": 107.2}, "sites": [["Rb", "1a", 0, 0, 0], ["Rb", "1e", 0.5, 0.5, 0], ["Pa", "1f", 0, 0.5, 0.5], ["Pu", "1g", 0.5, 0, 0.5], ["Se", "2m", 0.2283, 0, 0.7021], ["Se", "2n", 0.2579, 0.5, 0.2971]], "relaxed_in": "r²SCAN+rVV10", "starting_structure": "a calculated one from the Alexandria database"}, "values": {"band_gap_eV": 0.0, "gap_of_one_spin_eV": 2.92}, "ground_state": {"method": "r²SCAN+rVV10", "program": "dft", "energy_above_hull_meV_per_atom": 8, "band_gap_eV": 0.0, "band_gap_with_spin_orbit_eV": 0.0, "magnetic_order": "ferromagnetic", "kind_of_order_is_decided_in_this_method": false}, "notes_on_the_results": {"notes": ["It is a half-metal in HSE06: the minority spin has a gap of 2.92 eV, with the Fermi level about 2.6 eV above the gap's lower edge.", "HSE06's state is the lower of two that were found with the d or f orbitals filled differently, by 20 meV per atom.", "In r²SCAN+rVV10 it is a half-metal too.", "The remaining notes are on the crystal's structure and ground state.", "The magnetic order is undecided, since the lowest states are too close to rank with confidence."], "on_the_method": {"known_error": "In our tests HSE06 and r²SCAN disagreed on which magnets are half-metals, as on Co₂MnSi and Co₂FeSi, and we have no test of one spin's gap against measurement."}}, "run_times": {"this_property": ["HSE06 single point with band energies, 2 runs (8 atoms, 72 k-points, bands at 11 k-points, spin-polarised): 18 to 47 min each on 16 vCPUs (Intel Xeon).", "PBEsol+U single point, 3 runs (8 atoms, 12 k-points, spin-polarised): 23 to 77 s each on 4 vCPUs (Intel Xeon), summing to 2.4 min.", "PBEsol+U search for the lowest filling of the orbitals (8 atoms, 12 k-points, spin-polarised, light settings): 1.7 min on 4 vCPUs (Intel Xeon).", "Together these used 18 vCPU-hours."]}}